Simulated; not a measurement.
{"formula": "Rb2Fe2O(AsO4)2", "space_group": "Pnma", "property": "band gap", "method": {"name": "HSE06, without phonons or spin–orbit coupling", "program": "dft", "known_error": "In our tests on 44 magnetic insulators of 3d metals, HSE06 missed the measured gap, mostly an edge of absorption, by 0.7 eV on average, and was usually too wide."}, "notes": ["Excitations within a partly filled d shell can absorb light far below this gap.", "Coordinates of k are in the reciprocal axes of the conventional cell.", "The remaining notes are on the crystal's structure and ground state.", "A non-collinear magnetic order, of which none was calculated, may be lower.", "r²SCAN+U can choose the wrong magnetic order, or give one to a crystal that really has none."], "values": {"band_gap_eV": 2.97, "gap_type": "direct", "valence_top_at": "zone-boundary point k = (0.5, 0, 0)", "conduction_bottom_at": "zone-boundary point k = (0.5, 0, 0)", "least_direct_gap_eV": 2.97, "sizes_of_the_largest_moments_within_atomic_spheres_μB": {"Fe": 3.99, "O": 0.14}}, "structure": {"cell": {"a": 8.579, "b": 5.809, "c": 18.63}, "sites": [["Rb", "4c", -0.036, 0.25, 0.2309], ["Rb", "4c", 0.3936, 0.25, 0.8642], ["Fe", "4a", 0, 0, 0], ["Fe", "4c", 0.2844, 0.25, 0.0658], ["As", "4c", 0.176, 0.25, 0.444], ["As", "4c", 0.3204, 0.25, 0.6429], ["O", "4c", 0.0605, 0.25, 0.0626], ["O", "4c", 0.1832, 0.25, 0.355], ["O", "4c", 0.415, 0.25, 0.7199], ["O", "4c", 0.4596, 0.25, 0.5755], ["O", "4c", 0.4916, 0.25, 0.0253], ["O", "8d", 0.2036, 0.0125, 0.6342], ["O", "8d", 0.2327, 0.5104, 0.978]], "relaxed_in": "r²SCAN+U (U = 2.5 eV on Fe)", "starting_structure": "a calculated one from the Materials Project"}, "ground_state": {"method": "r²SCAN+U", "program": "dft", "energy_above_hull_meV_per_atom": 0, "band_gap_eV": 1.98, "magnetic_order": "antiferromagnetic"}, "notes_on_the_results": {"notes": ["The conduction bands are as low at Γ, to within 0.01 eV."]}, "run_times": {"this_property": ["HSE06 single point with band energies (60 atoms, 6 k-points, bands at 6 k-points, spin-polarised): 83 s on 32 vCPUs (AMD EPYC)."]}}